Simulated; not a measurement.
{"material": "amorphous SiO₂/largely crystalline HfO₂ with an oxide layer of 50% Ba and 50% Sc", "family": "dipole layers between amorphous silica and largely crystalline hafnia", "design": {"dopant": "Sc", "codopant": "Ba", "share": 50}, "added_cations_1e14_per_cm2": {"Ba": 3.63, "Sc": 3.63}, "method": "Learned potentials made this structure. NEP89 quenched the two films, and PET-MAD relaxed them, and then, with every mass set to 25 u, melted the middle of the stack at 5000 K, held it at 3200 K for 4.5 ps, cooled it to 1400 K in 9 ps and then to 100 K, and relaxed it. r²SCAN at 500 eV (PAW, Γ point, dipole correction) then relaxed it for up to 12 steps, towards 0.12 eV/Å. Atoms tagged 0 stayed where the potentials put them, and those tagged 2 moved as one body. The undoped stacks' and crystalline oxides' values were calculated beforehand in the DFT code, with the same PAW files. A threshold shift is the vacuum step of a blank, which is the same stack with a layer of HfO₂, less this stack's.", "check_against_measurements": "This method missed its check: for six elements, differences between mean shifts were 0.32 V off, where 0.25 was allowed and predicting no change gives 0.44. That supports a large change's direction, and not its size. The other quantities are unchecked. No measured shift was compared for Ba. Measured with Sc alone, in other stacks: −0.05 V for a whole film of its oxide, with fixed charge taken out (Adachi et al., ECS Transactions 11(4), 157, 2007).", "limits": "There is no silicon channel, gate metal or fixed charge, and the layer was put at the interface by hand. The potentials have no explicit long-range electrostatics. PET-MAD's energies favour large dipoles more than r²SCAN's do, so it probably exaggerates differences between layers. The slab's free faces can set its gap. The melt's height is fixed by an assumed volume for each oxide, which the added thickness mostly repeats.", "note": "This is one small glass. Its step scatters from glass to glass by 0.6 to 1.2 V, depending on the layer, so only the mean of many is a prediction. A state's shares are as the DFT code divides it among the atoms, and another division would give other shares.", "zero_of_the_shifts": "The blank only adds HfO₂ to HfO₂, which should shift nothing, yet its vacuum step lies 0.26 ± 0.05 V from that of the stack with no layer, for an unknown cause. So the zero of these shifts is unsure by about that much, and those from the blank were mostly more negative than the measured ones.", "threshold_shift_of_all_cells_V": {"mean": -0.88, "standard_error": 0.081, "cells": 128, "mean_from_the_stack_with_no_layer": -0.615}, "r2SCAN": {"vacuum_step_hafnia_less_silica_eV": -1.118, "slab_gap_eV": 4.188, "highest_filled_state_shares": {"O": 0.94, "Si": 0.03, "Hf": 0.0, "Ba": 0.03, "Sc": 0.01}, "lowest_empty_state_shares": {"O": 0.47, "Si": 0.0, "Hf": 0.49, "Ba": 0.02, "Sc": 0.01}, "threshold_shift_V": -0.248, "largest_force_left_eV_per_angstrom": 0.097, "dopants": {"Ba": {"effective_coordination_number": 5.69, "oxygen_bond_angstrom": 2.728, "share_of_its_oxygens_on_Si": 0.42, "share_of_its_oxygens_on_Hf": 0.73}, "Sc": {"effective_coordination_number": 4.81, "oxygen_bond_angstrom": 2.059, "share_of_its_oxygens_on_Si": 0.71, "share_of_its_oxygens_on_Hf": 0.47}}, "Si_O_Si_bridges": 39, "oxygens_on_one_Si": 18, "O_O_bonds": 0}, "structure_from_the_learned_potentials": {"cell_angstrom": [10.5, 10.5, 29.0], "elements": "O O O O O Si Si O Si Si Si Si O O O O O O Si O O O Si O Si Si O Si Si O O O O O O Si O O O O Si O O O O Si Si Si O O O Si Si Si O O O O O O O Si O O O Si O O Si Si O O Hf O O O Hf Hf O O O O Hf O O Hf O O Hf O Hf O O O Hf O O O O O Hf Hf O O O O O O O Hf O O O O O O O Hf Hf Hf Hf O O O O O Hf O O Hf Hf O O Hf Hf O O Hf Hf O Hf Hf O O O O Ba Ba Sc Ba O O O O O O Sc O Sc Sc Ba O", "tags": "000111011101001011000011101100111010001100010100101011000010011110001111122112112121112111222211122221122222211211121122211122222212112112111221111111111111111111", "positions_angstrom": [[0.65, 7.372, 8.486], [7.923, 1.244, 8.715], [8.606, 9.774, 5.702], [3.643, 0.943, 14.777], [0.662, 9.272, 10.29], [8.204, 6.438, 9.702], [7.054, 9.508, 6.144], [5.258, 0.229, 12.363], [8.282, 2.794, 9.061], [6.124, 7.987, 15.301], [3.577, 5.791, 7.077], [0.499, 0.407, 12.966], [9.646, 9.429, 8.009], [1.666, 3.479, 5.15], [6.457, 9.466, 14.76], [0.365, 2.667, 7.248], [10.452, 4.022, 12.148], [2.012, 6.694, 10.922], [6.63, 6.561, 6.88], [2.725, 1.775, 6.771], [2.504, 6.864, 6.477], [7.392, 6.573, 8.324], [4.159, 3.564, 11.658], [1.275, 4.298, 9.935], [7.03, 4.543, 11.31], [6.426, 0.661, 8.452], [5.656, 0.3, 9.797], [10.325, 4.103, 10.557], [10.016, 9.482, 6.441], [9.395, 3.806, 5.377], [9.685, 2.784, 9.842], [9.325, 5.303, 9.952], [6.604, 7.614, 16.814], [0.58, 0.2, 6.258], [4.274, 2.195, 10.829], [1.262, 1.297, 7.261], [8.175, 3.65, 7.69], [7.003, 2.709, 5.451], [7.218, 3.467, 10.121], [7.008, 6.099, 10.764], [0.353, 3.848, 6.101], [1.536, 0.612, 8.69], [5.041, 6.431, 7.168], [1.282, 9.468, 13.209], [3.737, 4.37, 6.331], [3.641, 6.454, 14.892], [5.783, 1.675, 5.76], [3.136, 2.977, 5.766], [7.954, 4.65, 12.625], [4.432, 2.27, 5.033], [1.058, 1.002, 11.498], [7.929, 3.869, 6.103], [2.435, 5.42, 10.051], [1.627, 0.127, 10.256], [6.676, 9.743, 7.717], [6.801, 7.912, 5.975], [5.627, 1.62, 7.394], [6.175, 0.134, 5.318], [4.483, 7.851, 15.207], [0.434, 5.36, 6.718], [0.163, 8.031, 6.024], [10.247, 8.508, 9.194], [9.433, 0.189, 13.027], [3.736, 4.777, 10.746], [3.191, 5.819, 16.315], [0.928, 6.899, 6.931], [2.892, 5.455, 8.508], [7.207, 5.324, 5.993], [4.571, 0.609, 10.958], [5.405, 3.152, 16.003], [8.96, 7.869, 10.003], [10.322, 6.579, 20.278], [6.976, 2.356, 18.482], [1.506, 0.106, 21.954], [10.25, 8.211, 23.964], [6.917, 6.406, 20.247], [4.641, 9.821, 19.892], [3.253, 1.523, 22.438], [8.352, 4.288, 15.085], [2.622, 9.206, 19.694], [6.755, 0.153, 23.909], [1.77, 1.103, 17.925], [10.251, 6.771, 22.441], [7.013, 9.464, 19.798], [1.03, 1.407, 14.212], [8.686, 5.323, 19.766], [5.002, 7.886, 22.151], [2.532, 6.445, 19.961], [1.278, 4.714, 19.949], [3.281, 1.143, 20.293], [5.003, 9.359, 23.539], [8.514, 5.357, 21.955], [3.252, 0.154, 23.911], [8.499, 7.883, 22.153], [1.409, 0.388, 19.779], [4.953, 8.041, 19.048], [5.22, 3.145, 18.864], [6.749, 8.212, 23.967], [5.002, 2.637, 22.147], [6.754, 5.402, 23.91], [5.003, 4.109, 23.538], [1.199, 7.798, 19.284], [9.813, 6.299, 15.542], [10.255, 5.402, 23.914], [3.253, 5.404, 23.912], [3.253, 8.213, 23.965], [8.514, 0.106, 21.955], [1.505, 5.356, 21.955], [10.255, 0.151, 23.912], [9.756, 4.998, 13.762], [6.265, 1.934, 16.617], [8.503, 2.634, 22.152], [6.966, 6.801, 14.523], [10.266, 1.36, 20.359], [10.024, 3.919, 20.161], [1.502, 7.884, 22.154], [1.279, 7.734, 17.341], [1.127, 5.96, 16.307], [3.251, 6.774, 22.44], [6.75, 6.773, 22.441], [1.503, 9.359, 23.54], [8.536, 6.654, 18.208], [1.013, 4.177, 15.013], [2.641, 3.538, 19.278], [5.007, 0.11, 21.954], [10.255, 2.962, 23.962], [8.503, 9.358, 23.54], [6.751, 2.963, 23.964], [1.506, 2.634, 22.151], [1.505, 4.108, 23.539], [8.675, 0.155, 19.846], [3.255, 2.962, 23.964], [10.411, 9.423, 19.499], [6.906, 7.806, 18.817], [6.752, 1.524, 22.439], [3.777, 3.022, 16.401], [8.525, 1.026, 18.093], [8.506, 4.108, 23.539], [3.624, 2.067, 18.357], [0.708, 5.035, 17.971], [2.542, 2.673, 14.565], [10.254, 1.521, 22.438], [5.004, 5.359, 21.953], [4.772, 0.374, 18.304], [8.015, 4.047, 18.263], [5.579, 2.842, 14.404], [10.109, 2.668, 16.92], [2.216, 9.573, 15.711], [6.374, 4.769, 14.065], [8.11, 8.704, 12.652], [7.087, 1.514, 20.299], [3.155, 3.291, 12.878], [10.039, 6.79, 12.881], [3.19, 10.307, 10.589], [5.674, 4.068, 12.08], [5.983, 4.654, 16.238], [5.479, 0.725, 14.255], [2.163, 6.967, 14.353], [1.305, 7.551, 12.556], [7.991, 5.821, 16.38], [4.479, 5.512, 18.586], [4.495, 5.524, 13.952]]}, "structure_after_r2SCAN": {"cell_angstrom": [10.5, 10.5, 29.0], "elements": "O O O O O Si Si O Si Si Si Si O O O O O O Si O O O Si O Si Si O Si Si O O O O O O Si O O O O Si O O O O Si Si Si O O O Si Si Si O O O O O O O Si O O O Si O O Si Si O O Hf O O O Hf Hf O O O O Hf O O Hf O O Hf O Hf O O O Hf O O O O O Hf Hf O O O O O O O Hf O O O O O O O Hf Hf Hf Hf O O O O O Hf O O Hf Hf O O Hf Hf O O Hf Hf O Hf Hf O O O O Ba Ba Sc Ba O O O O O O Sc O Sc Sc Ba O", "tags": "000111011101001011000011101100111010001100010100101011000010011110001111122112112121112111222211122221122222211211121122211122222212112112111221111111111111111111", "positions_angstrom": [[0.65, 7.372, 8.486], [7.923, 1.244, 8.715], [8.606, 9.774, 5.702], [3.397, 0.858, 14.716], [0.642, 9.255, 10.274], [8.189, 6.4, 9.708], [7.054, 9.508, 6.144], [5.163, 0.329, 12.346], [8.266, 2.79, 9.058], [6.0, 8.024, 15.279], [3.577, 5.791, 7.077], [0.261, 0.421, 12.841], [9.646, 9.429, 8.009], [1.666, 3.479, 5.15], [6.327, 9.472, 14.672], [0.365, 2.667, 7.248], [10.376, 3.967, 12.134], [1.895, 6.698, 10.875], [6.63, 6.561, 6.88], [2.725, 1.775, 6.771], [2.504, 6.864, 6.477], [7.392, 6.573, 8.324], [4.029, 3.562, 11.646], [1.266, 4.27, 9.938], [6.943, 4.484, 11.311], [6.426, 0.661, 8.452], [5.618, 0.346, 9.788], [10.307, 4.077, 10.543], [10.016, 9.482, 6.441], [9.395, 3.806, 5.377], [9.671, 2.766, 9.825], [9.326, 5.284, 9.927], [6.611, 7.74, 16.765], [0.58, 0.2, 6.258], [4.113, 2.224, 10.753], [1.262, 1.297, 7.261], [8.175, 3.65, 7.69], [7.003, 2.709, 5.451], [7.18, 3.44, 10.105], [6.99, 6.044, 10.764], [0.353, 3.848, 6.101], [1.536, 0.612, 8.69], [5.041, 6.431, 7.168], [0.902, 9.42, 13.128], [3.737, 4.37, 6.331], [3.534, 6.474, 14.82], [5.783, 1.675, 5.76], [3.136, 2.977, 5.766], [7.831, 4.556, 12.647], [4.432, 2.27, 5.033], [0.986, 0.998, 11.449], [7.929, 3.869, 6.103], [2.39, 5.43, 10.038], [1.595, 0.113, 10.242], [6.676, 9.743, 7.717], [6.801, 7.912, 5.975], [5.627, 1.62, 7.394], [6.175, 0.134, 5.318], [4.365, 7.848, 15.243], [0.434, 5.36, 6.718], [0.163, 8.031, 6.024], [10.225, 8.489, 9.19], [9.185, 0.314, 12.777], [3.684, 4.844, 10.79], [3.075, 5.731, 16.189], [0.928, 6.899, 6.931], [2.892, 5.455, 8.508], [7.207, 5.324, 5.993], [4.501, 0.657, 10.926], [5.08, 3.054, 15.989], [8.944, 7.839, 10.0], [9.937, 6.106, 20.254], [6.409, 1.702, 18.463], [1.101, -0.39, 21.91], [9.846, 7.715, 23.92], [6.477, 5.951, 20.205], [4.282, 9.425, 19.834], [2.848, 1.026, 22.394], [8.151, 4.322, 15.098], [2.295, 8.773, 19.651], [6.35, -0.343, 23.865], [1.387, 0.688, 17.88], [9.846, 6.275, 22.397], [6.7, 8.918, 19.853], [0.798, 1.362, 14.114], [8.207, 4.801, 19.738], [4.597, 7.39, 22.107], [2.266, 6.102, 20.117], [0.944, 4.392, 19.93], [2.89, 0.73, 20.213], [4.598, 8.863, 23.495], [8.109, 4.861, 21.911], [2.848, -0.343, 23.867], [8.095, 7.387, 22.109], [1.038, -0.1, 19.722], [4.604, 7.702, 18.862], [4.773, 2.752, 18.854], [6.344, 7.716, 23.923], [4.597, 2.141, 22.103], [6.349, 4.906, 23.866], [4.598, 3.612, 23.494], [0.876, 7.309, 19.169], [9.729, 6.314, 15.454], [9.851, 4.906, 23.87], [2.848, 4.908, 23.868], [2.849, 7.717, 23.921], [8.109, -0.39, 21.911], [1.1, 4.86, 21.911], [9.85, -0.345, 23.868], [9.619, 4.913, 13.734], [5.866, 1.706, 16.451], [8.098, 2.138, 22.108], [6.801, 6.807, 14.493], [9.879, 0.885, 20.306], [9.744, 3.493, 19.694], [1.097, 7.388, 22.11], [1.119, 7.684, 17.24], [1.044, 5.918, 16.221], [2.846, 6.277, 22.396], [6.345, 6.277, 22.397], [1.098, 8.862, 23.496], [8.12, 6.087, 18.17], [0.811, 4.105, 15.018], [2.178, 3.164, 19.119], [4.603, -0.386, 21.91], [9.85, 2.466, 23.918], [8.098, 8.861, 23.496], [6.346, 2.467, 23.92], [1.101, 2.138, 22.106], [1.1, 3.612, 23.495], [8.321, -0.341, 19.802], [2.85, 2.466, 23.92], [10.058, 8.924, 19.443], [6.527, 7.371, 18.774], [6.347, 1.028, 22.395], [3.448, 2.878, 16.4], [8.104, 0.543, 18.062], [8.101, 3.612, 23.495], [3.21, 1.705, 18.294], [0.734, 5.284, 18.066], [2.315, 2.596, 14.492], [9.849, 1.025, 22.394], [4.599, 4.862, 21.909], [4.584, 0.106, 18.319], [7.442, 3.384, 18.537], [5.227, 2.848, 14.369], [9.669, 2.48, 17.211], [1.883, 9.517, 15.588], [6.176, 4.699, 14.072], [7.948, 8.74, 12.576], [6.624, 0.925, 20.29], [2.981, 3.287, 12.833], [9.893, 6.686, 12.826], [3.151, 10.285, 10.588], [5.577, 3.988, 12.058], [5.704, 4.52, 16.248], [5.276, 0.721, 14.287], [2.043, 6.986, 14.295], [1.115, 7.518, 12.488], [7.904, 5.98, 16.17], [4.107, 5.117, 18.598], [4.395, 5.61, 13.825]]}, "run_times": ["melt and quench of 2 cells with the learned potential PET-MAD, 64 runs (162 atoms): 1,989 to 7,762 s each on 4 vCPUs (AMD EPYC, Intel Xeon).", "r²SCAN relaxation, 128 runs (162 atoms): 109 to 644 s each on 16 vCPUs (AMD EPYC, Intel Xeon).", "HSE06 single point, 4 runs (162 atoms): 524 to 730 s each on 16 vCPUs (AMD EPYC)."]}